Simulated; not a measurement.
{"formula": "Fe3Ga2", "space_group": "C2/m", "property": "relaxed structure and formation energy", "method": {"name": "r²SCAN", "program": "dft", "known_error": "On magnetic metals in our tests, it missed measured formation enthalpies by 0.08 eV per atom and volumes by 2% on average. Its competing phases and elements may have used any of our builds. Put on one zero, their energies agreed within 0.13 meV per atom in nine of ten, but about one magnetic run in fifty ended in another state."}, "notes": ["A learned potential took the relaxation's first steps, and DFT finished it. No distortion of lower symmetry was looked for, except any that an order of spins or orbitals brings, so the crystal may be unstable against one.", "The hull is built from a list of measured and predicted phases of these elements, in the same method. Most of those were relaxed by a learned potential and then loosely by DFT, which in a few left the potential's cell as it was.", "In our tests the cohesive energies of 22 transition metals missed by 0.4 eV per atom on average, and a compound carries its elements' errors in proportion.", "The states at the Fermi level are averaged over about 0.1 eV.", "A label such as Fe1 counts that element's sites, in the structure's order.", "The formation energy is relative to ferromagnetic bcc Fe and α-Ga.", "r²SCAN puts the magnetic metals Cr, Fe and Co too low in energy beside many of their compounds, so one that has been made can seem unstable, most of all where that element is among its competing phases. In our tests, the formation energies of CoSb, Co₂P, Zr₂Co, HfCo₂, FeGe, FeSi and Cr₃Si lay about 0.1 to 0.2 eV per atom above measured ones, but those of Pt's alloys with Cr or Fe (CrPt₃, FePt, FePt₃ and Fe₃Pt) lay about as far below.", "r²SCAN can give a metal moments that are too large, or that the real one lacks, and can choose the wrong order."], "values": {"formation_energy_eV_per_atom": -0.074, "energy_above_hull_meV_per_atom": 46, "cohesive_energy_eV_per_atom": 4.01, "band_gap_eV": 0.0, "states_at_fermi_level_per_eV_per_atom": 0.47, "unenhanced_sommerfeld_coefficient_mJ_per_K2_per_mol_of_atoms": 1.11, "density_g_per_cm3": 8.05, "volume_Å3_per_atom": 12.67, "magnetic_order": "ferromagnetic", "kind_of_order_is_decided_in_this_method": true, "net_moment_μB_per_formula_unit": 7.48, "dimensions_of_bonding": 3, "is_polar": false, "nearest_neighbours_Å": {"Fe–Fe": 2.46, "Fe–Ga": 2.52}, "neighbours": {"Fe1": "6 Fe (2 at 2.46 and 4 at 2.96 Å) and 6 Ga (4 at 2.52 and 2 at 2.56 Å)", "Fe2": "6 Fe (3 at 2.46, 1 at 2.49 and 2 at 2.96 Å) and 6 Ga at 2.58 to 2.83 Å", "Ga": "10 Fe at 2.52 to 2.98 Å and 4 Ga (1 at 2.59, 2 at 2.89 and 1 at 3.00 Å)"}, "lowest_mixture_of_other_formulas": [{"formula": "Fe3Ga", "space_group": "Pm-3m", "share_of_atoms": 0.533, "formation_energy_eV_per_atom": -0.126, "structure_is_from": "the Materials Project"}, {"formula": "Fe3Ga4", "space_group": "C2/m", "share_of_atoms": 0.467, "formation_energy_eV_per_atom": -0.113, "structure_is_from": "the Materials Project"}], "energy_above_that_mixture_meV_per_atom": 46}, "structure": {"cell": {"a": 7.305, "b": 4.042, "c": 5.012, "beta": 121.11}, "sites": [["Fe", "2a", 0, 0, 0], ["Fe", "4i", 0.1906, 0, 0.5734], ["Ga", "4i", 0.4008, 0, 0.1982]], "relaxed_in": "r²SCAN", "before_relaxation": {"source": "a calculated one from the Alexandria database", "space_group": "R-3m", "cell": {"a": 4.111, "c": 12.956}, "sites": [["Fe", "3a", 0, 0, 0], ["Fe", "6c", 0, 0, 0.1907], ["Ga", "6c", 0, 0, 0.3987]]}}, "notes_on_the_results": {"notes": ["The crystal's relaxation began in space group R-3m with 5 atoms in the primitive cell, and didn't keep that symmetry.", "The search for the ground state has two passes, and its times and messages cover both. That descent is used where it ends clearly lower. The competing phases had no such descent, so a magnetic one may have a lower state too, which would raise the crystal against it.", "The filling of the orbitals can lower the symmetry, and so split sites and k-points that would be equivalent. The space group, polarity and names of k-points here are those of the structure with any slight distortion averaged out."]}, "run_times": {"relaxation_and_ground_state": ["The learned potential PET-OMat, first guess at the structure, which DFT may not use (5 atoms): 9 s on 4 vCPUs (Intel Xeon).", "r²SCAN single point, 7 runs (5 atoms, spin-polarised): from 11 s (196 k-points) to 68 s (1,600 k-points) on 4 vCPUs, summing to 3.0 min.", "r²SCAN relaxation (5 atoms, 675 k-points, spin-polarised, 5 steps): 32 s on 16 vCPUs (AMD EPYC).", "r²SCAN relaxation (5 atoms, 675 k-points, spin-polarised, 5 steps): 62 s on 4 vCPUs (Intel Xeon).", "r²SCAN single point, 28 runs: from 7 s (5 atoms, 675 k-points, light settings) to 2.4 min (20 atoms, 330 k-points, spin-polarised) on 4 vCPUs, summing to 20 min.", "r²SCAN single point, 7 runs (spin-polarised): from 7 s (10 atoms, 350 k-points, light settings) to 34 s (20 atoms, 330 k-points) on 16 vCPUs (AMD EPYC), summing to 1.8 min.", "r²SCAN relaxation, 7 runs (spin-polarised): from 15 s (10 atoms, 300 k-points, 3 steps) to 1.7 min (10 atoms, 360 k-points, 13 steps) on 16 vCPUs, summing to 6.2 min.", "r²SCAN relaxation, 6 runs (spin-polarised): from 54 s (10 atoms, 300 k-points, 8 steps) to 3.5 min (10 atoms, 300 k-points, 6 steps) on 4 vCPUs (Intel Xeon), summing to 13 min.", "r²SCAN search for the lowest filling of the orbitals (5 atoms, 196 k-points, spin-polarised): 14 s on 4 vCPUs (Intel Xeon).", "r²SCAN single point with band energies (5 atoms, 1,440 k-points, bands at 909 k-points, spin-polarised): 1.7 min on 4 vCPUs (Intel Xeon).", "Together these used 4.9 vCPU-hours."]}}